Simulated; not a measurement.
{"guest": "Cl", "face": "IrAl(110)", "about": "Cl in place of Al, from the face inwards. That bears on whether it gathers at the face of a growing film of IrAl, or is buried in it. The face was cut from the crystal with a = 3.01 Å, with Al and Ir outermost.", "method": "Plane-wave PAW DFT in VASP 6.6.1, with its usual datasets at 450 eV. rev-vdW-DF2 made the structures, from the proposals of the learned potential PET-MAD. RPBE, BEEF-vdW and r²SCAN+rVV10 are single points on those, with all lengths scaled to each one's own lattice. The face is an ideal one, in a small cell with no other defect, and energies are electronic unless they say otherwise. The slab is Al24Ir24, 10.8 Å thick with its lowest 16 atoms held, in a cell of 0.51 nm² by 24.1 Å. Its k-mesh is 3×3 for structures and 5×5 for energies, which are extrapolated from a Gaussian smearing of 0.2 eV, and have a dipole correction. The slab's runs have no spin, and each state was tested for a magnet from one start in rev-vdW-DF2. Against rev-vdW-DF2's, lengths are +0.8% in RPBE, +0.5% in BEEF-vdW, -0.5% in r²SCAN+rVV10. The guest is counted from HCl less ½ H2, in the gas, and the atom that it replaces from solid Al, which needn't be in equilibrium with this compound.", "search": "One Al atom was replaced in each of 3 of its planes. At each site, PET-MAD relaxed 32 starts up to 1.5 Å off the site, and DFT the lowest one or two that stayed within 2.4 Å of it and left the other atoms on theirs. Any structure in which whole planes of the film had slid was set aside, even if lower, since these values are for the unfaulted film. The guest may be lower between the atoms, on top of the face, or where a neighbour has filled the site, none of which is sought here, and nor is any barrier.", "known_errors": ["Our check against measurements, mostly quoted ones, had only lone atoms in pure metals, with no halogen and only two on a lattice site. It added the interstitials' zero-point energies. For the deepest H's energy against the enthalpy of solution in the bulk, in 14 cases (H), rev-vdW-DF2 was off by a mean 0.11 eV (24% of their mean size), and by 21% in the changes between them, which met our mark. The first figure is 42% in RPBE, 52% in BEEF-vdW and 23% in r²SCAN+rVV10. For the face's state against the deepest, beside the enthalpy of segregation, in 15 cases (C, S, Si and H), rev-vdW-DF2 was off by a mean 0.29 eV (23% of their mean size), and by 56% in the changes between them, which missed our mark. The first figure is 25% in RPBE, 25% in BEEF-vdW and 30% in r²SCAN+rVV10. Those on a lattice site were off by 0.70 eV (50%) and 0.75 eV (79%), against measurements that we had marked beforehand as weak.", "In random samples, the differences between a case's states and tops moved by a mean 0.01 eV (1% of their mean size) and at most 0.10 eV, in 174 cases, with two more k-points each way in rev-vdW-DF2. Lone atoms' formation energies then moved by a mean 0.01 eV (1% of their mean size) and at most 0.14 eV, in 171 cases. The Bader charges' grid wasn't tested.", "Our DFT code, a second code with its own datasets, differed on the energies between states and tops by a mean 0.02 eV (1% of their mean size) and at most 0.14 eV, in 122 cases, and in r²SCAN+rVV10 by a mean 0.02 eV (1% of their mean size) and at most 0.15 eV, in 122 cases. It didn't repeat the formation energies.", "On lattice sites, a larger slab moved those differences in rev-vdW-DF2 by a mean 0.11 eV (13% of their mean size) and at most 0.53 eV, in 18 cases, and the formation energies by a mean 0.09 eV (5% of their mean size) and at most 0.59 eV, in 20 cases.", "Between the atoms, a larger slab moved those differences in rev-vdW-DF2 by a mean 0.08 eV (4% of their mean size) and at most 0.37 eV, in 9 cases, and the formation energies by a mean 0.05 eV (4% of their mean size) and at most 0.20 eV, in 9 cases.", "With three times the starts, on the same potential, 1 of 119 states and 1 of 15 tops were new or over 0.05 eV lower."], "sites": [{"site_under_the_outermost_atoms_Å": 0.0, "the_guest_lies": "beside or over the vacancy, rather than in it", "formation_energy_eV": {"rev-vdW-DF2": 2.0, "RPBE": 2.29, "BEEF-vdW": 1.93, "r²SCAN+rVV10": 2.04, "range": "0.36 eV, 17% of their mean size", "signs": "agree"}, "energy_over_that_at_4.4_Å_eV": {"rev-vdW-DF2": -4.9, "RPBE": -5.29, "BEEF-vdW": -5.34, "r²SCAN+rVV10": -5.85, "range": "0.95 eV, 18% of their mean size", "signs": "agree"}, "in_rev-vdW-DF2": {"move_off_the_site_Å": 1.74, "height_over_the_clean_face's_outermost_atoms_Å": 1.26, "nearest_neighbours_Å": {"Al": [2.35], "Ir": [2.65, 2.68]}, "bader_charge_e": -0.58, "largest_move_of_a_film_atom_Å": 0.16, "it_and_its_neighbours_Å": "Cl 0.00 0.00 1.26; Al -1.53 1.11 -0.13; Ir -1.44 -1.61 -0.27; Ir 1.06 1.92 -0.27"}}, {"site_under_the_outermost_atoms_Å": 2.2, "the_guest_lies": "in the site", "formation_energy_eV": {"rev-vdW-DF2": 5.93, "RPBE": 6.6, "BEEF-vdW": 6.33, "r²SCAN+rVV10": 6.58, "range": "0.67 eV, 11% of their mean size", "signs": "agree"}, "energy_over_that_at_4.4_Å_eV": {"rev-vdW-DF2": -0.97, "RPBE": -0.97, "BEEF-vdW": -0.93, "r²SCAN+rVV10": -1.31, "range": "0.38 eV, 36% of their mean size", "signs": "agree"}, "in_rev-vdW-DF2": {"move_off_the_site_Å": 0.62, "height_over_the_clean_face's_outermost_atoms_Å": -1.75, "nearest_neighbours_Å": {"Ir": [2.29, 2.29, 2.41, 2.41]}, "bader_charge_e": -0.36, "largest_move_of_a_film_atom_Å": 0.4, "it_and_its_neighbours_Å": "Cl 0.00 0.00 -1.75; Ir -1.09 1.28 -0.19; Ir 1.57 -0.60 -0.19; Ir 0.24 -2.31 -2.37; Ir -2.26 -0.55 -2.37"}}, {"site_under_the_outermost_atoms_Å": 4.4, "the_guest_lies": "in the site", "formation_energy_eV": {"rev-vdW-DF2": 6.91, "RPBE": 7.58, "BEEF-vdW": 7.27, "r²SCAN+rVV10": 7.9, "range": "0.99 eV, 13% of their mean size", "signs": "agree"}, "in_rev-vdW-DF2": {"move_off_the_site_Å": 0.21, "height_over_the_clean_face's_outermost_atoms_Å": -4.19, "nearest_neighbours_Å": {"Ir": [2.43, 2.43, 2.66, 2.66, 2.67, 2.67, 2.84, 2.84]}, "bader_charge_e": -0.33, "largest_move_of_a_film_atom_Å": 0.09, "it_and_its_neighbours_Å": "Cl 0.00 0.00 -4.19; Ir -1.25 0.89 -2.31; Ir 1.25 -0.88 -2.31; Ir -0.01 -2.66 -4.39; Ir -2.50 -0.90 -4.39; Ir 2.50 0.90 -4.39; Ir 0.01 2.66 -4.39; Ir 1.26 -0.89 -6.57; Ir -1.26 0.89 -6.57"}}], "run_times": ["rev-vdW-DF2 single points on a crystal at several volumes in VASP, 2 runs (1 to 2 atoms): 364 to 395 s each on 16 vCPUs (AMD EPYC).", "RPBE single points on a crystal at several volumes in VASP, 2 runs (1 to 2 atoms): 19 to 24 s each on 16 vCPUs (AMD EPYC).", "BEEF-vdW single points on a crystal at several volumes in VASP, 2 runs (1 to 2 atoms): 347 to 438 s each on 16 vCPUs (AMD EPYC).", "r²SCAN+rVV10 single points on a crystal at several volumes in VASP, 2 runs (1 to 2 atoms): 100 to 107 s each on 16 vCPUs (AMD EPYC).", "a search with the learned potential PET-MAD, 4 runs (48 atoms): 31 to 47 s each on 16 vCPUs (AMD EPYC, Intel Xeon).", "rev-vdW-DF2 relaxation of a slab in VASP, with the learned potential PET-MAD choosing the steps, 6 runs (48 atoms): 297 to 837 s each on 16 vCPUs (AMD EPYC).", "rev-vdW-DF2 single point on a slab in VASP, with Bader's charges by critic2, 5 runs (48 atoms): 301 to 442 s each on 16 vCPUs (AMD EPYC).", "RPBE, BEEF-vdW and r²SCAN+rVV10 single points on a slab in VASP, 4 runs (48 atoms): 1,139 to 1,983 s each on 16 vCPUs (AMD EPYC, Intel Xeon).", "rev-vdW-DF2 test for spin in VASP, 4 runs (48 atoms): 569 to 2,252 s each on 16 vCPUs (AMD EPYC).", "rev-vdW-DF2 relaxation of a molecule, and its single points in four functionals, in VASP, 2 runs (2 atoms): 132 to 182 s each on 16 vCPUs (AMD EPYC)."]}